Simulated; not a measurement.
{"formula": "FeB4", "space_group": "Pnnm", "property": "surface energy and work function", "of": {"face": "(1 0 0)", "termination": "half a plane of B, with B at 0.41 Å beneath it as cut"}, "method": {"name": "r²SCAN on a slab", "program": "dft", "known_error": "In our r²SCAN tests on four faces of Fe and Ni, work functions were 0.25 to 1.0 eV too low, and Fe's mean surface energy matched measurement; other magnets' are untested."}, "notes": ["The slab was started in the crystal's magnetic order, and no other was tried at the face.", "The surface stress is rough: in our test on one face of a metal, it went from 0.8 to 1.9 N/m with the mesh and the thickness.", "The cut leaves half of one plane on each side, and a face that ends in a whole plane can have very different values.", "The cut breaks 38.1 Fe–B (1.99 to 2.24 Å) and 25.4 B–B (1.70 to 1.88 Å) bonds per nm², for the two new faces together.", "The slab is bare and stoichiometric. A learned potential (PET-OMat) chose its cut and starting positions, from which r²SCAN relaxed it. A reconstruction may have been missed, and no other thickness was tried.", "The remaining notes are on the crystal's structure and ground state.", "The measured crystal that matches it was made under high pressure, and may be only metastable at normal pressure.", "r²SCAN puts the magnetic metals Cr, Fe and Co too low in energy beside many of their compounds, so one that has been made can seem unstable, most of all where that element is among its competing phases."], "caution": "The crystal's structure or ground state is in some doubt; see the notes after the results.", "values": {"surface_energy_J_per_m2": 2.3, "work_function_eV": 4.89, "tensile_surface_stress_averaged_over_directions_N_per_m": 1.3, "outer_atoms_move_out_from_slab_middle_A": {"B": -0.19}}, "structure": {"cell": {"a": 4.515, "b": 5.251, "c": 2.997}, "sites": [["Fe", "2a", 0, 0, 0], ["B", "4g", 0.1618, 0.3731, 0], ["B", "4g", 0.2478, 0.6874, 0]], "relaxed_in": "r²SCAN", "starting_structure": "a measured one from the Crystallography Open Database", "slab": {"atoms": 30, "thickness_A": 13.5, "surface_cell": {"a": 3.0, "b": 5.25, "gamma": 90.0}}}, "ground_state": {"method": "r²SCAN", "program": "dft", "energy_above_hull_meV_per_atom": 14, "magnetic_order": "ferromagnetic", "kind_of_order_is_decided_in_this_method": false}, "notes_on_the_results": {"notes": ["Another cut of this face gives 2.36 J/m², as the mean of its two sides.", "Another cut of this face gives 2.22 J/m².", "The remaining notes are on the crystal's structure and ground state.", "The magnetic order is undecided, since the lowest states are too close to rank with confidence. DFT often gives a metal weak moments that the real one lacks, so this one's may not be real."]}, "run_times": {"this_property": ["The learned potential PET-OMat, first guess at the structure, which DFT may not use (10 atoms): 6 s on 4 vCPUs (AMD EPYC).", "The learned potential PET-OMat, screening and relaxations of candidate slabs, 3 runs (at most 96 atoms): from 63 s (1 face) to 3.2 min (13 faces) on 16 vCPUs (AMD EPYC), summing to 5.3 min.", "r²SCAN relaxation in a fixed cell, 8 runs (spin-polarised, cell with vacuum): from 3.3 min (40 atoms, 52 k-points, 7 steps) to 17 min (60 atoms, 52 k-points, 6 steps) on 16 vCPUs, summing to 75 min.", "r²SCAN single point, 15 runs: from 14 s (10 atoms, 2,860 k-points) to 9.5 min (50 atoms, 110 k-points, spin-polarised, cell with vacuum) on 16 vCPUs, summing to 46 min.", "r²SCAN relaxation in a fixed cell, with its SCF unconverged (20 atoms, 104 k-points, spin-polarised, cell with vacuum): 3.4 min on 16 vCPUs (Intel Xeon).", "Together these used 35 vCPU-hours.", "These runs were for 7 cuts of its faces together."]}}